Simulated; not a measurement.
{"material": "amorphous Ge₁₆Se₇₀S₁₄", "family": "infrared chalcogenide glasses", "design": {"base": "Se", "second": "Ge", "second_percent": 16, "third": "S", "third_percent": 14, "fourth": null, "fourth_percent": 0}, "nominal_atomic_percent": {"Ge": 16.0, "S": 14.0, "Se": 70.0}, "method": "One cell of this glass, which learned potentials quenched from the melt and DFT then relaxed. One cell's values scatter about the glass's. The melts were cooled under a load, which was chosen to bring six trial glasses near their measured densities. So fast a quench leaves more disorder than a real glass has, and the composition may really crystallise or unmix. VASP then calculated the cells in r²SCAN+rVV10 at one k-point, without spin. A cell counts as relaxed if no force is over 0.15 eV/Å. A learned potential proposes how the ions follow a strain or a field, and directions in which it slides are pinned. That can leave one cell's modulus a fifth too high. The moduli are Voigt's averages, an upper bound. Neighbours are counted within 0.4 Å of the sum of their covalent radii but not across four-membered rings, and their means are over the atoms. The mean bond length averages each kind of bond's median. The formation energy is from the elements' crystals and molecules, whose runs had their own cutoff and k-meshes, with no correction. The electrons' responses are plain r²SCAN's. The spectrum is of independent electrons on a finer mesh, with the empty bands raised by HSE06's shift. Tauc's line is fitted where α is 100,000 to 400,000 per cm. The index is at 1550 nm, from that spectrum alone. The index leaves out the defects' absorption, below the Tauc gap or under 0.25 eV in r²SCAN. A nearly gapless cell's index can be a fifth from the others'.", "check_against_measurements": {"summary": "Against measurements on chalcogenide films and glasses, this method's mean error, and its root-mean-square error in a change, were: density 3% low and 4% (32 cases, and 1 with no value); Young's modulus 14% low and 20% (32 cases); index 7% high and 11% (18 cases); dielectric constant κ 4% high and 24% (8 cases, and 2 with no value); Tauc gap 22% low and 29% (27 cases). Over amorphous materials of all sorts, they were 1% high and 2% for 50 bond lengths, and 1% high and 13% for 53 coordination numbers. Between like materials the Tauc gap did no better than predicting no change. There were too few cases to judge dielectric constant κ. No formation energy or thermal conductivity was compared.", "properties": {"density": {"bar": "met", "least_change_taken_as_resolved": "10%"}, "Young's modulus": {"bar": "missed, with an error in a change of 20%, against a bar of 13% and 44% for predicting no change", "least_change_taken_as_resolved": "22%"}, "refractive index": {"bar": "missed, with an error in a change of 11%, against a bar of 3.5% and 22% for predicting no change", "least_change_taken_as_resolved": "13%"}, "mean bond length": {"bar": "missed, with an error in a change of 2.7% among films, against a bar of 2% and 22% for predicting no change", "least_change_taken_as_resolved": "4%"}, "mean coordination number": {"bar": "missed, with an error in a change of 13% (15% among films), against a bar of 10% and 69% for predicting no change", "least_change_taken_as_resolved": "17%"}}, "failed": {"Tauc gap, between like materials": "an error in a change of 29%, against a bar of 9% and 24% for predicting no change"}}, "atoms_in_the_cell": {"Ge": 16, "S": 14, "Se": 70}, "density_g_per_cm3": 3.967, "youngs_modulus_gpa": 15.191, "mean_coordination": 2.32, "mean_bond_length_angstrom": 2.332, "formation_energy_ev_per_atom": -0.073, "bulk_modulus_gpa": 11.727, "shear_modulus_gpa": 5.915, "failures": [], "structure_from_the_learned_potential": {"cubic_cell_side_angstrom": 14.394, "positions_angstrom": {"Ge": [[7.672, 0.658, 4.353], [10.671, 8.654, 4.427], [2.781, 4.136, 1.907], [7.77, 3.827, 8.79], [7.84, 6.73, 7.14], [13.767, 1.626, 6.112], [1.618, 5.968, 9.825], [11.232, 8.809, 1.453], [4.702, 5.44, 8.064], [1.036, 1.674, 0.241], [14.192, 8.926, 9.628], [5.325, 12.353, 5.427], [4.032, 6.316, 4.387], [11.444, 8.141, 11.447], [12.472, 2.087, 0.908], [9.953, 1.616, 6.783]], "S": [[3.675, 5.138, 10.032], [0.869, 3.236, 5.667], [5.829, 3.562, 7.677], [6.086, 7.145, 8.435], [1.686, 7.989, 8.908], [0.174, 4.522, 8.922], [1.987, 2.064, 2.219], [6.462, 11.433, 3.688], [12.501, 7.484, 9.582], [8.736, 11.04, 1.09], [9.366, 13.592, 4.238], [5.035, 11.015, 2.308], [9.865, 9.805, 14.344], [9.243, 5.132, 7.747]], "Se": [[1.042, 5.634, 2.497], [7.611, 4.633, 11.02], [9.137, 8.065, 10.832], [6.352, 13.555, 9.923], [2.514, 1.132, 7.788], [8.712, 1.683, 8.828], [2.847, 0.953, 13.287], [4.116, 10.142, 8.12], [9.641, 11.191, 8.973], [6.83, 0.412, 13.353], [3.17, 11.821, 9.488], [13.8, 7.072, 5.017], [9.948, 4.427, 11.361], [5.33, 12.631, 0.773], [0.49, 14.361, 7.474], [0.667, 5.917, 11.984], [13.059, 0.524, 4.142], [9.991, 7.212, 2.673], [2.685, 1.97, 5.617], [12.08, 2.477, 3.217], [7.407, 6.144, 4.9], [13.09, 7.902, 0.322], [10.281, 2.277, 12.216], [11.984, 2.848, 7.122], [6.083, 11.156, 7.376], [11.867, 7.492, 6.165], [3.442, 4.703, 14.091], [0.609, 13.115, 11.438], [12.164, 14.161, 9.587], [14.01, 3.559, 14.207], [14.095, 11.001, 8.494], [1.92, 13.043, 3.686], [6.3, 1.142, 11.221], [3.195, 10.534, 13.845], [13.985, 3.987, 11.046], [9.967, 13.406, 9.678], [5.864, 7.816, 4.354], [8.607, 10.332, 10.966], [12.909, 14.081, 11.833], [5.559, 3.71, 14.176], [2.456, 7.444, 3.009], [1.887, 0.679, 11.185], [0.02, 9.691, 11.858], [7.846, 6.634, 13.855], [0.716, 9.176, 5.34], [3.0, 5.932, 6.506], [2.964, 11.958, 5.481], [9.921, 13.622, 6.385], [1.28, 11.572, 0.232], [12.16, 10.346, 11.969], [5.921, 0.216, 5.888], [6.515, 8.56, 13.775], [8.699, 2.667, 5.074], [13.705, 0.054, 0.593], [4.586, 4.207, 3.439], [9.572, 13.09, 0.741], [2.864, 8.153, 13.413], [13.573, 10.609, 6.218], [10.234, 2.387, 0.18], [0.975, 11.185, 2.523], [11.739, 6.611, 13.308], [11.923, 10.251, 3.191], [8.898, 13.574, 12.986], [9.168, 8.656, 7.501], [6.856, 5.228, 1.028], [4.826, 8.157, 12.174], [4.88, 0.164, 2.021], [4.889, 12.109, 11.04], [6.936, 1.297, 2.21], [8.877, 9.804, 5.483]]}}, "structure_relaxed_by_dft": {"cubic_cell_side_angstrom": 14.403, "positions_angstrom": {"Ge": [[7.666, 0.614, 4.405], [10.72, 8.675, 4.47], [2.785, 4.202, 1.869], [7.837, 3.776, 8.844], [7.882, 6.682, 7.196], [13.785, 1.592, 6.066], [1.628, 5.928, 9.866], [11.212, 8.918, 1.469], [4.74, 5.373, 8.112], [1.014, 1.782, 0.168], [14.224, 8.916, 9.659], [5.304, 12.323, 5.453], [4.059, 6.297, 4.417], [11.45, 8.186, 11.48], [12.447, 2.072, 0.92], [10.007, 1.547, 6.851]], "S": [[3.678, 5.045, 10.055], [0.889, 3.191, 5.593], [5.888, 3.494, 7.736], [6.13, 7.083, 8.501], [1.719, 7.959, 8.963], [0.111, 4.596, 8.918], [2.002, 2.118, 2.145], [6.411, 11.371, 3.708], [12.517, 7.488, 9.621], [8.725, 11.171, 1.082], [9.328, 13.509, 4.315], [4.971, 11.071, 2.314], [9.745, 9.813, 14.38], [9.311, 5.1, 7.816]], "Se": [[1.048, 5.698, 2.477], [7.655, 4.596, 11.076], [9.145, 8.001, 10.843], [6.302, 13.588, 9.846], [2.528, 1.1, 7.736], [8.822, 1.638, 8.936], [2.85, 1.088, 13.251], [4.185, 10.058, 8.148], [9.427, 11.21, 8.944], [6.67, 0.504, 13.296], [3.198, 11.684, 9.579], [13.882, 7.104, 5.073], [9.991, 4.488, 11.412], [5.307, 12.711, 0.806], [0.489, 14.338, 7.436], [0.64, 5.904, 12.009], [12.997, 0.392, 4.159], [10.05, 7.25, 2.692], [2.712, 1.928, 5.581], [11.816, 2.207, 3.223], [7.437, 6.101, 4.957], [13.11, 8.066, 0.352], [10.399, 2.309, 12.162], [12.034, 2.802, 7.145], [6.105, 11.164, 7.412], [11.946, 7.557, 6.215], [3.497, 4.806, 14.092], [0.772, 13.103, 11.404], [12.2, 13.988, 9.474], [13.932, 3.645, 14.27], [14.232, 10.98, 8.503], [1.9, 13.066, 3.751], [6.192, 1.198, 11.135], [3.201, 10.656, 13.762], [13.851, 4.057, 11.028], [9.993, 13.355, 9.778], [5.91, 7.789, 4.412], [8.497, 10.248, 10.9], [13.012, 13.933, 11.712], [5.59, 3.759, 14.194], [2.509, 7.46, 3.022], [1.97, 0.71, 11.125], [14.389, 9.79, 11.87], [7.822, 6.672, 13.819], [0.72, 9.272, 5.251], [3.048, 5.887, 6.541], [2.95, 11.934, 5.519], [9.878, 13.563, 6.455], [1.293, 11.656, 0.228], [12.117, 10.425, 11.902], [5.858, 0.207, 5.876], [6.485, 8.593, 13.77], [8.694, 2.605, 5.195], [13.755, 0.107, 0.545], [4.579, 4.196, 3.434], [9.576, 13.169, 0.57], [2.831, 8.276, 13.297], [13.617, 10.67, 6.227], [10.222, 2.264, 0.108], [1.07, 11.199, 2.519], [11.777, 6.708, 13.381], [11.87, 10.356, 3.228], [8.684, 13.599, 12.879], [9.209, 8.619, 7.557], [6.907, 5.256, 1.033], [4.823, 8.273, 12.115], [4.891, 0.254, 2.043], [4.978, 12.064, 11.038], [6.984, 1.291, 2.239], [8.888, 9.766, 5.532]]}}, "run_times": ["melt and quench on a learned NEP in LAMMPS, and an anneal on PET-MAD-S 1.6, 6 runs (100 atoms): 1,188 to 1,367 s each on 4 vCPUs (AMD EPYC).", "r²SCAN+rVV10 relaxation in VASP, 6 runs (100 atoms): 527 to 1,697 s each on 16 vCPUs (AMD EPYC).", "r²SCAN response to a field in VASP, 4 runs (100 atoms): 1,831 to 4,478 s each on 16 vCPUs (AMD EPYC, Intel Xeon).", "r²SCAN+rVV10 force constants in VASP, 4 runs (100 atoms): 788 to 1,212 s each on 16 vCPUs (AMD EPYC).", "r²SCAN+rVV10 elastic constants in VASP, 6 runs (100 atoms): 842 to 1,435 s each on 16 vCPUs (AMD EPYC, Intel Xeon).", "HSE06 levels in VASP, 4 runs (100 atoms): 220 to 247 s each on 16 vCPUs (AMD EPYC).", "r²SCAN optical spectrum in VASP, 4 runs (100 atoms): 584 to 1,473 s each on 16 vCPUs (AMD EPYC)."]}